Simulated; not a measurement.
{"reaction": "GeH3(OH) → GeH2 + H2O", "what": "Reductive elimination of H–OH from hydroxygermane, in the gas", "ligands": {"OH": "hydroxo"}, "about": "Each species is calculated as one uncharged molecule in vacuum, in its lowest form found, whatever its form in a real solid, liquid or vapour. Molecules are chosen to fill series, and some have never been made.", "series": ["Reductive elimination of H–OH from MH3(OH), in the gas", "Reductive elimination of H–X from GeH3X, in the gas"], "method": {"program": "The DFT code, in Gaussian basis sets, with all electrons and scalar relativity (X2C).", "structures": "Shapes, conformers and spins were searched with the learned potential OrbMol-v2. The lowest few of each spin were then relaxed in PBE0-D3(BJ), which also gave the harmonic vibrations. That used x2c-TZVPPall on C and H, and the energies' basis on other atoms.", "energies": "Single points on those structures, each with a search for lower electronic states, in x2c-TZVPPall (quadruple zeta from K on) with added diffuse functions, and with no counterpoise correction. Open shells are unrestricted, and so is a singlet where that lowers it. Each species has the spin that is lowest in ωB97M-V, which is the main method. ωB97M(2) is a double hybrid.", "CCSD(T)": "On restricted Hartree–Fock orbitals, in x2c-TZVPPall, plus MP2's change on going to x2c-QZVPPall with added diffuse functions. Hf to Hg instead have cc-pwCVTZ-PP and cc-pwCVQZ-PP, with core potentials. The valence is correlated, with any shells just under it, and the rest is frozen. It isn't extrapolated to a complete basis.", "thermal_terms": "An ideal gas at 1 bar, of rigid rotors with PBE0-D3(BJ)'s unscaled harmonic vibrations. The entropy of modes under about 100 cm⁻¹ is damped by Grimme's formula. Only one conformer counts, so entropies and free energies of floppy molecules are rough. All the methods share these terms, and the spin–orbit shift.", "charges_and_bond_orders": "Intrinsic charges and spin populations come from the DFT code's own form of intrinsic atomic orbitals, and bond orders are Wiberg–Mayer indices in similar orbitals.", "spin_orbit_coupling": "Only degenerate radicals' first-order lowering is counted, from their PBE0 orbitals, or for a free atom from the DFT code's built-in PBE atom."}, "check_against_measurements": "This reaction counts as unchecked, as the check had too few cases like it. On 16 measured enthalpies of reductive elimination (of H2, CH4, SiH4 or a halogen, mostly from groups 13 and 14), ωB97M-V is off by a mean of 11 kJ/mol (3.7%), and passes the marks that were set beforehand.", "check_of_the_search": "Of 139 random reactions that were searched again, with 2.5 times the effort and other random starts, 0 of 263 species and 2 of 32 saddles came out over 4 kJ/mol lower. The largest fall in a barrier was 41 kJ/mol (13%). The reaction enthalpies moved by a mean of 0.1 kJ/mol (0.04%). That leaves out 1 whose repeat hadn't ended.", "products_less_reactants": {"enthalpy_at_298_K_kJ_per_mol": {"ωB97M-V": 157.5, "PBE0-D3(BJ)": 167.8, "r²SCAN-D4": 181.1, "ωB97M(2)": 169.9, "CCSD(T)": 162.4}, "agreement": "The 5 values agree on its sign. They span 24 kJ/mol, or 15% of ωB97M-V's.", "its_parts_kJ_per_mol": {"ωB97M-V electronic energy": 161.8, "spin–orbit shift": 0.0, "PBE0-D3(BJ) zero-point energy": -11.0, "heating to 298 K": 6.8}, "PBE0-D3(BJ)_entropy_at_298_K_J_per_mol_K": 137, "ωB97M-V_Gibbs_energy_at_1_bar_kJ_per_mol": {"298 K": 117, "500 K": 89, "700 K": 62}, "D3(BJ)_dispersion's_part_of_PBE0's_value_kJ_per_mol": 3.0}, "barrier": {"path": "One step, in the reactant's spin, in which a hydrogen moves from the centre to the ligand, which leaves. No other mechanism was searched, and one may be faster.", "search": "It's the lowest found in 16 tries with the learned potential OrbMol-v2, refined in PBE0-D3(BJ). It was followed downhill to both sides in PBE0-D3(BJ) too.", "check_against_measurements": "This reaction counts as unchecked, as the check had too few cases like it. A check on 9 measured activation energies (of β-hydride elimination from alkyls of B, Al and Ga, and of the decay of SiH4, Si2H6 and GeH4) missed its marks, as only 5 gave a saddle in PBE0. With ωB97M-V added for such saddles, 9 of the same cases give one, and ωB97M-V is off by a mean of 10 kJ/mol (6.3%), and most on Si2H6, whose saddle lies under its products. Its changes between like molecules are 83% off, and too few are clear for a verdict.", "from_the_separate_reactants_to_the_saddle_without_tunnelling": {"enthalpy_at_298_K_kJ_per_mol": {"ωB97M-V": 241.7, "PBE0-D3(BJ)": 231.8, "r²SCAN-D4": 223.1, "ωB97M(2)": 247.5, "CCSD(T)": 243.0}, "agreement": "The 5 values agree on its sign. They span 24 kJ/mol, or 10% of ωB97M-V's.", "its_parts_kJ_per_mol": {"ωB97M-V electronic energy": 250.5, "spin–orbit shift": 0.0, "PBE0-D3(BJ) zero-point energy": -8.3, "heating to 298 K": -0.5}, "PBE0-D3(BJ)_entropy_at_298_K_J_per_mol_K": 3, "ωB97M-V_Gibbs_energy_at_1_bar_kJ_per_mol": {"298 K": 241, "500 K": 240, "700 K": 240}, "D3(BJ)_dispersion's_part_of_PBE0's_value_kJ_per_mol": 0.0}, "saddle_in_PBE0-D3(BJ)": {"imaginary_wavenumber_cm⁻¹": 1485, "breaking": [{"bond": "Ge–H", "length_Å": 1.611, "order": 0.68}, {"bond": "Ge–O", "length_Å": 2.022, "order": 0.71}], "forming": [{"bond": "O–H", "length_Å": 1.381, "order": 0.27}], "moving_hydrogen's_intrinsic_charge_e": 0.2, "centre's_intrinsic_charge_e": 0.37, "atoms_Å": "Ge 0.000 0.000 0.000; H 1.155 -1.119 -0.088; H 0.199 1.501 -0.283; H -1.104 -0.064 1.079; O 1.686 -0.474 1.011; H 1.474 -1.005 1.786"}}, "rates": {"method": "Transition-state theory for this one path, with no tunnelling or recrossing. It's capped where the step or its reverse would outrun the collisions of hard spheres 5 Å across. It's the forward rate alone, in the high-pressure limit, so a small molecule at a reactor's pressure can be far slower, and a surface far faster. The rates aren't checked against measurements, and an error of 10 kJ/mol changes one 8-fold at 300 °C. The methods share their entropies, whose error can be tenfold too, and isn't in the spread.", "200 °C": {"log10_of_the_rate_per_s": {"ωB97M-V": -13.5, "PBE0-D3(BJ)": -12.4, "r²SCAN-D4": -11.5, "ωB97M(2)": -14.2, "CCSD(T)": -13.7}, "spread_across_methods_in_powers_of_ten": 2.7, "in_ωB97M-V": {"set_by": "the saddle", "ΔH_kJ_per_mol": 241, "log10_of_the_prefactor_of_exp(−ΔH/RT)_per_s": 13.1}}, "300 °C": {"log10_of_the_rate_per_s": {"ωB97M-V": -8.8, "PBE0-D3(BJ)": -7.9, "r²SCAN-D4": -7.1, "ωB97M(2)": -9.3, "CCSD(T)": -8.9}, "spread_across_methods_in_powers_of_ten": 2.2, "in_ωB97M-V": {"set_by": "the saddle", "ΔH_kJ_per_mol": 241, "log10_of_the_prefactor_of_exp(−ΔH/RT)_per_s": 13.1}}, "400 °C": {"log10_of_the_rate_per_s": {"ωB97M-V": -5.5, "PBE0-D3(BJ)": -4.7, "r²SCAN-D4": -4.0, "ωB97M(2)": -5.9, "CCSD(T)": -5.6}, "spread_across_methods_in_powers_of_ten": 1.9, "in_ωB97M-V": {"set_by": "the saddle", "ΔH_kJ_per_mol": 240, "log10_of_the_prefactor_of_exp(−ΔH/RT)_per_s": 13.2}}}, "species": [{"species": "GeH3(OH)", "name": "hydroxygermane", "formula": "H4GeO", "spin": "singlet", "starts_relaxed": {"by the learned potential": 24, "by DFT, until clearly higher": 3}, "in_PBE0-D3(BJ)": {"bonds_to_the_centre": [{"ligand": "H", "count": 2, "distances_Å": {"Ge–H": 1.532}, "bond_order": 0.93, "relaxed_force_constant_N_per_m": 265, "ligand's_intrinsic_charge_e": -0.12}, {"ligand": "H", "count": 1, "distances_Å": {"Ge–H": 1.521}, "bond_order": 0.96, "relaxed_force_constant_N_per_m": 279, "ligand's_intrinsic_charge_e": -0.09}, {"ligand": "OH", "count": 1, "distances_Å": {"Ge–O": 1.78}, "bond_order": 0.81, "relaxed_force_constant_N_per_m": 380, "ligand's_intrinsic_charge_e": -0.44}], "angles_degrees": {"H–Ge–H": [110, 112], "H–Ge–O": [104, 110]}, "centre's_charge_e": {"intrinsic": 0.76, "Bader": 1.68}, "dipole_moment_D": 1.49, "highest_filled_level_eV": -8.44, "orbital_gap_eV": 7.97, "zero_point_energy_kJ_per_mol": 96.1, "entropy_at_298_K_J_per_mol_K": 272, "strongest_harmonic_infrared_bands_[cm⁻¹,km/mol]": [[159, 90], [695, 122], [872, 110], [2136, 241], [2191, 94]], "atoms_Å": "Ge 0.000 0.000 0.000; H 0.223 -1.079 -1.064; H 0.047 1.397 -0.600; H -1.320 -0.255 0.734; O 1.348 -0.016 1.163; H 1.429 -0.851 1.625"}}, {"species": "GeH2", "name": "germylene", "formula": "H2Ge", "spin": "singlet", "spins_tried": ["singlet", "triplet"], "starts_relaxed": {"by the learned potential": 18, "by DFT, until clearly higher": 6}, "in_PBE0-D3(BJ)": {"bonds_to_the_centre": [{"ligand": "H", "count": 2, "distances_Å": {"Ge–H": 1.589}, "bond_order": 0.99, "relaxed_force_constant_N_per_m": 214, "ligand's_intrinsic_charge_e": -0.1}], "angles_degrees": {"H–Ge–H": [91]}, "centre's_charge_e": {"intrinsic": 0.2, "Bader": 0.81}, "dipole_moment_D": 0.24, "highest_filled_level_eV": -6.96, "orbital_gap_eV": 3.93, "zero_point_energy_kJ_per_mol": 28.4, "entropy_at_298_K_J_per_mol_K": 220, "strongest_harmonic_infrared_bands_[cm⁻¹,km/mol]": [[932, 56], [1906, 318], [1917, 357]], "atoms_Å": "Ge 0.000 0.000 0.000; H 1.074 0.072 -1.170; H 0.936 -0.985 0.825"}}, {"species": "H2O", "name": "water", "formula": "H2O", "smiles": "O", "spin": "singlet"}], "run_times": ["search over shapes, conformers and spins, with the learned potential OrbMol-v2, 3 runs (3 to 6 atoms): 13 to 17 s each on 4 vCPUs (AMD EPYC).", "PBE0-D3(BJ) relaxations and vibrations, in the DFT code, 3 runs (3 to 6 atoms): 7 to 52 s each on 4 vCPUs (AMD EPYC).", "single points in four functionals, with PBE0's charges and bond orders, in the DFT code, 4 runs (3 to 6 atoms): 13 to 37 s each on 4 vCPUs (AMD EPYC).", "CCSD(T) in a triple-zeta basis, and MP2 in a quadruple-zeta one, in the DFT code, 2 runs (6 atoms): 6 to 17 s each on 8 vCPUs (AMD EPYC, Intel Xeon).", "CCSD(T) in a triple-zeta basis, and MP2 in a quadruple-zeta one, in the DFT code, 2 runs (3 atoms): 3 to 5 s each on 4 vCPUs (AMD EPYC).", "search for the saddle point, with the learned potential OrbMol-v2 (6 atoms): 65 s on 4 vCPUs (AMD EPYC).", "PBE0-D3(BJ) saddle search and vibrations, in the DFT code (6 atoms): 109 s on 4 vCPUs (AMD EPYC)."]}